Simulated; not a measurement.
{"formula": "LiTiF5", "space_group": "C2/c", "property": "point defect", "of": {"defect": "interstitial Li"}, "method": {"name": "r²SCAN supercell at one k-point, searched from several starting structures in PBEsol, corrected for its size, and set against HSE06's band edges", "program": "VASP 6.6.1, with our DFT code for the band edges and the permittivity, and pydefect 0.10.1 for the correction"}, "notes": ["Charges from +1 to −1 were calculated, in a supercell of 70 atoms whose images lie 10.1 Å apart. There, at one mean-value k-point, away from Γ, VASP relaxed eight defect structures with PBEsol, and then, with r²SCAN, the best at each charge that the defect held. A relaxation stops, often at its first step in the second functional, once it is predicted to gain under 4 meV more in the first or 8 meV in the second, and that gain is counted. One that runs out of steps may have up to 50 meV left. The size correction (after Kumagai and Oba) uses a static permittivity of 5 to 26 by axis.", "Only its likeliest places were calculated, so a lower one may have been missed. Only the nearest neighbours are listed, so longer bonds may be left out. HSE06 often makes so wide a gap too narrow, by a few tenths of an eV or, in the widest, by over 2 eV, so levels may lie further from one edge or both than is given, and one just inside the true gap may be missed. The edges' error also passes into the formation energies of charged states, and of those with a shallow or localised carrier.", "The remaining notes are on the crystal's structure and ground state.", "The gap of a halide in r²SCAN is typically 25 to 35% too narrow, by our tests."], "caution": "Some of these results are doubtful; see the notes after them.", "values": {"host_band_gap_eV": 6.38, "stable_charges": [1, 0], "further_charges_may_be_stable": true, "transition_levels": [{"charges": "+1/0", "above_valence_band_eV": 4.42, "below_conduction_band_eV": 1.96, "kind": "electron localised at the defect"}], "formation_energy_with_fermi_level_at_valence_band_top_eV": {"+1": -4.63, "0": -0.21}, "formation_energy_with_fermi_level_in_mid_gap_eV": -1.44, "growth_for_these_energies": {"favours_the_defect": "most", "chemical_potentials_from_elements_at_0_K_eV": {"Li": -3.52}, "in_equilibrium_with": ["the phases into which the crystal would decompose, in its place", "solid TiF₄ from the Materials Project", "solid Li₂TiF₆ from the Materials Project", "solid Li₂Ti₄F₁₇ from our own calculations"]}, "opposite_growth": {"chemical_potentials_from_elements_at_0_K_eV": {"Li": -5.64}, "in_equilibrium_with": ["the phases into which the crystal would decompose, in its place", "F₂ gas at 1000 K and 1 bar", "solid TiF₄ from the Materials Project", "solid Li₂TiF₆ from the Materials Project"], "adds_to_formation_energy_eV": 2.11}, "unpaired_electrons": {"+1": 0, "0": 1}, "capture_of_a_carrier": {"charge_before": 0, "captures": "hole", "zero_phonon_line_eV": 4.42, "relaxation_energy_eV": 1.44, "mean_phonon_energy_meV": 76, "huang_rhys_factor": 19.0, "classical_barrier_to_nonradiative_capture_eV": 1.54, "emission_peak_if_radiative_eV": 2.98, "emission_width_at_300_K_eV": 0.82}}, "structure": {"cell": {"a": 8.129, "b": 6.733, "c": 7.559, "beta": 118.66}, "sites": [["Li", "4e", 0, 0.4414, 0.25], ["Ti", "4a", 0, 0, 0], ["F", "4e", 0, 0.9296, 0.25], ["F", "8f", 0.0299, 0.2632, 0.4564], ["F", "8f", 0.2445, 0.4653, 0.861]], "relaxed_in": "r²SCAN", "starting_structure": "a calculated one from the Alexandria database"}, "ground_state": {"method": "r²SCAN", "program": "our DFT code", "energy_above_hull_meV_per_atom": 12, "magnetic_order": "none"}, "notes_on_the_results": {"notes": ["Its formation energy is below zero at every Fermi level, so either the crystal takes up this defect in bulk, or a competing phase that would limit it isn't listed.", "Aligned by the mean electrostatic potential, HSE06's valence-band top lies 1.05 eV below r²SCAN's, and its conduction-band bottom 0.63 eV above r²SCAN's, whose gap is 4.69 eV with the supercell's settings. Unless it is said below, a deep level stays put while those edges move, so its depth changes by that edge's shift.", "At the level (+1/0) the electron is localised on a single Ti (one with 6 F neighbours). Its energy is taken from the orbital that it fills, in the distorted cell with that orbital empty, since r²SCAN would spread it out, and moves with the conduction-band bottom from r²SCAN to HSE06. It isn't known whether the defect can turn negative, since no starting structure put a second electron into the first one's distortion.", "At a charge of +1, it has 4 F at 1.83 to 1.94 Å, and 2 Li atoms have moved 1.0 Å away from it. At a charge of 0 the defect has the localised electron. 88% of its orbital is on one Ti. The Ti's 6 bonds to F, of 1.82 to 1.95 Å, lengthen by between 0.04 and 0.13 Å.", "These energies put the crystal 12 meV per atom above its competing phases of other formulas, which is within the functional's error, so it is taken as level with them, which narrows the chemical potentials' range or fixes them. From its element at 0 K, whatever else that would form, it costs 3.52 eV less.", "At a charge of 0 the defect can capture a hole from the valence-band top, which frees 4.42 eV. The atoms then move, by 2.0 amu^½ Å in mass-weighted distance, and give 1.44 eV to phonons, so the emission peaks at 2.98 eV. Of that relaxation, 0.59 eV is the correction for the cell's size, mostly for the ions' polarisation beyond it. The motion and its forces are only those within the cell. By the forces that set off that motion, the phonons' mean energy is 76 meV, and so the Huang–Rhys factor is 19. That makes the band 0.78 eV wide at half its height in the cold, and 0.82 eV at 300 K. The two states' parabolas cross 1.5 eV up, which is the classical barrier to capture without light. Any error in HSE06's gap passes into these energies. Stiff modes rule the phonons' mean energy, so the Huang–Rhys factor is a lower bound. The hole is taken from its band's edge, though by this method it first traps itself in this crystal, by 2.10 eV, which would lower the zero-phonon line by as much. In our tests in GaN, this method's emission peaks were 0.15 to 0.9 eV too low.", "By this method an electron also traps itself in the perfect crystal, by 1.35 eV, so no more than the rest of its depth binds it to the defect.", "F₂ is taken as no richer than at 1000 K and 1 bar, and all else is at 0 K. With the Fermi level less than 4.63 eV above the valence-band top its energy is below zero, so it would form until it had pushed the Fermi level back."], "on_the_method": {"known_error": "This sort of defect wasn't checked systematically, but donors' levels deeper than 0.1 eV were 0.4 eV from measured ones on average, and anion vacancies' 0.6 eV; formation energies were 0.5 eV off for Schottky and Frenkel pairs, nearly all in halides, and a like calculation of neutral oxygen vacancies was 0.8 eV off."}}, "run_times": {"this_property": ["Our DFT code, r²SCAN single point (14 atoms, 63 k-points): 12 s on 4 vCPUs (Intel Xeon).", "Our DFT code, HSE06 single point with band energies (14 atoms, 32 k-points, bands at 1 k-point): 27 s on 16 vCPUs (Intel Xeon).", "Our DFT code, r²SCAN single point with band energies (14 atoms, 128 k-points, bands at 4 k-points): 10 s on 4 vCPUs (Intel Xeon).", "Our DFT code, r²SCAN DFPT Γ-point phonons, permittivity and Born charges with their ground state (14 atoms, 63 k-points, further k-points of its own for the field's response): 40 s on 16 vCPUs (Intel Xeon).", "pydefect, finite-size charge corrections, 15 runs: 2 s each on 4 vCPUs, summing to 30 s.", "Its runs, timed or not, include those on the perfect crystal, and any on an element, but not those behind its hull of competing phases."]}}